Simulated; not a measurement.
{"formula": "Zn7Al2", "space_group": "P-31m", "property": "Bader charges", "method": {"name": "r²SCAN, with Bader's analysis of the density", "program": "our DFT code", "known_error": "In our tests on over 100 crystals, our DFT code's and VASP's mean charges of an element differed by 0.01 e in the median, and by about 0.3 e at most, in perchlorates, where our DFT code's match a calculation with all the electrons."}, "notes": ["Sites are numbered by element in the order of the structure's list, and are given only where an element's atoms differ by 0.05 e or more.", "A Bader charge is not an oxidation state: in a salt it's usually smaller, and in an alloy it also counts how the atoms share the space.", "Our own script averages the atoms' charges, and gives any maximum of the density on a bond between two like atoms of a non-metal or metalloid to those atoms.", "Electrons between the atoms, as in an electride, count as an atom's unless the density has a maximum there."], "values": {"mean_charges_e": {"Zn": -0.16, "Al": 0.57}, "charges_of_unlike_sites_e": {"Zn1": -0.28, "Zn2": -0.14}, "mean_basin_volumes_Å3": {"Zn": 15.2, "Al": 13.2}}, "structure": {"cell": {"a": 4.824, "c": 6.6}, "sites": [["Zn", "1a", 0, 0, 0], ["Zn", "6k", 0.3325, 0, 0.3365], ["Al", "2c", "1/3", "2/3", 0]], "relaxed_in": "r²SCAN", "starting_structure": "a calculated one from the Alexandria database"}, "ground_state": {"method": "r²SCAN", "program": "our DFT code", "energy_above_hull_meV_per_atom": 33, "magnetic_order": "none"}, "run_times": {"this_property": ["Our DFT code, r²SCAN single point with Bader charges (9 atoms, 648 k-points): 24 s on 4 vCPUs (AMD EPYC)."]}}